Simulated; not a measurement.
{"series": "Guests put into the same voids of amorphous Ni₆₀Nb₄₀, in which only the guest changes", "guest": "Cu", "host": "amorphous Ni₆₀Nb₄₀", "what": "One extra Cu atom, put in turn into each cell's roomiest void and the roomiest that lies 4.5 Å or more from that, and the lowest way that was found out of the place in which it comes to rest. That can be the site of a host atom, which it has pushed away. These are single hops, often uphill or with neighbours moving too, and not a path across the film.", "method": "Plane-wave PAW DFT in our DFT code, in neutral cells at the host's own lattice, with a Gaussian smearing of 0.1 eV and no vibrational terms. r²SCAN relaxed the atoms to about 0.025 eV/Å, and ran climbing-image elastic bands to 0.06, at the one k-point (¼, ¼, ¼) and without the program's default test that a top has only one unstable direction. Its energies are single points with a search for lower electronic states, on a shifted 2×2×2 mesh, with a smooth cutoff centred on 510 eV, and are extrapolated to no smearing. PBEsol and RPBE have the same structures, scaled to the host's volume in that functional, with no relaxation or search of their own, so a very low barrier can come out negative. They start from r²SCAN's state, or for a foreign guest from V to Ni afresh, with a moment on it.", "search": "The learned potential PET-MAD-S 1.6 let the guest fall, up to six times, to any lower state that it found within 2 Å or behind a barrier under 0.3 eV. It then pulled it in up to 16 directions until it rested in a well 2 Å or more away, and relaxed up to six of those paths. r²SCAN ran up to four of the lowest. From r²SCAN's start, the learned potential PET-MAD then made bands to up to 32 points around the guest, and r²SCAN ran up to three of the lowest. Where r²SCAN met a lower start, both searches proposed again from there, for up to six rounds in all. r²SCAN's lowest band from the last start that moves the guest 1.8 Å or more is given, with any that ends in a well preferred. In 1 of the voids a like guest's result pointed to a much lower path or site, so its path, or its whole structure with this guest in its place, was tried too, with more rounds from any lower start. ", "definitions": "The solution energy is the cell's with the guest, less the host's and that of an atom of the guest's element. Where the host relaxed to a lower state once the guest was taken out, that state is the reference (host_settled_by_eV). The barrier is the path's top over its start, and the top over the element is the sum of those two. Any settling of the glass along the path counts in its top and end. An element's reference is its crystal, relaxed in each functional: face-centred cubic Cu. A rate is (kT/h) exp(−barrier/kT), with that prefactor assumed, for a guest that is already at the start. It ignores the hop back, and so is no rate of diffusion. Neighbours lie within 0.45 Å of the sum of the two covalent radii. Charges and volumes are Bader's, and are null where the program warned of unstable basins at or beside the guest, and for Be, whose charges proved erratic. Moments are Hirshfeld's, and in a host that is otherwise no magnet a small one on the cell alone may be an artefact. atoms_near lists those within 3.6 Å of the guest, by their x, y and z from it in Å. band is at the one k-point, and gives each image's distance of the guest from its start in Å, and its energy in eV. Of the other bands, an unfinished one was usually stopped as too high, so its top is no saddle, and one to no well ends under 0.05 eV below its top. band's_warnings are the program's own codes. estimated_change_at_a_relaxed_volume_eV comes from the pressures and the bulk modulus, and isn't included in any value.", "lab_check": "This missed its check. In 16 scored cases in glasses of metals alone, the main method's mean barrier was on average 48% from the measured activation energy of diffusion (Hahn et al., 1987; Dörner and Mehrer, 1991; Sharma et al., 1994; Faupel et al., 2003; Rigoni et al., 2024), and too low in all, where our mark was 20%. So these single hops' barriers and rates shouldn't be taken for those of long-range diffusion. Changes between guests in one glass were off by a mean of 0.18 eV, or 65% of their measured size, and 8 of the 8 over 0.3 eV had the right sign. Ag's mean barrier in CuZr was 32% over a doubtful measurement that we had set aside beforehand. No solution energy was checked.", "known_errors": "Sites differ, so in nitrides and carbides a case's mean solution energy has a standard error of about 0.24 eV (34% of its typical size), and its mean barrier one of 0.23 eV (18%). In other hosts those are 0.16 eV (26%) and 0.18 eV (16%). A missed path leaves a barrier too high, and a missed site leaves a solution energy too high and usually its barrier too low. A settling of the glass that no run exposed counts as binding, and leaves a solution energy too low. The later rounds of the search lowered the first round's top by over 0.1 eV in 161 of 791 voids. In 5% of hops the motion across the top is chiefly the host's, so the barrier of the guest's own step may differ. In 15 cases, a search twice as hard from another seed moved 90 solution energies by a mean of 0.24 eV (31% of their mean size): 22 down and 14 up by over 0.1 eV, and at worst by 2.0. It moved 88 barriers by a mean of 0.29 eV (22% of their mean size): 22 down and 24 up by over 0.1 eV, and at worst by 2.5. It moved those 15 cases' mean barriers by a mean of 0.16 eV (12% of their mean size). Going from the one k-point to the mesh moved 1309 barriers of voids and vacancies by a mean of 0.05 eV (5% of their mean size), and a 3×3×3 mesh then moved 16 voids' barriers by a mean of 0.02 eV (1% of their mean size). VASP's r²SCAN, on the same structures, differed from 23 barriers by a mean of 0.005 eV (0.5% of their mean size). The test of a top's order left 13 voids' barriers unchanged, 12 of them in metallic glasses. Three more, in trial cells of nitrides, gave no comparison, as the repeat found a lower start. No larger cell was tried.", "the_host": {"cells": "3 periodic cells with no surface, chosen from four or five for a low energy and no strong Bragg peak, though so small a cell can be partly ordered or demixed. Learned potentials quenched them from the melt (NEP89, under 1 GPa, at about 1, 2 and 6 K/ps). The learned PET-MAD-S 1.6 annealed each briefly and kept whichever of 580 or more local disturbances, swaps of unlike atoms among them, lowered it, and r²SCAN relaxed it to about zero stress. Such a glass can still settle further, and a deposited film can be more porous, less pure or crystalline.", "atoms_in_a_cell": {"Nb": 40, "Ni": 60}, "in_r²SCAN_without_spin": {"density_g_cm3": 8.9, "one_cell's_rough_bulk_modulus_GPa": 210, "states_at_the_Fermi_level_per_eV_and_atom": 0.9, "mean_Bader_charges_e": {"Nb": 0.94, "Ni": -0.62}}}, "over_the_voids": {"solution_energy_eV": {"count": 6, "r²SCAN's_range": [-0.12], "r²SCAN's_standard_error": 0.29, "methods'_agreement_beyond_0.05_eV": {"on_each_member's_sign": {"agree": 4, "disagree": 1, "too_close_to_tell": 1}, "on_each_pair's_order": {"agree": 14, "disagree": 0, "too_close_to_tell": 1}}}, "barrier_eV": {"count": 6, "mean": {"r²SCAN": 1.16, "PBEsol": 1.17, "RPBE": 1.07}, "r²SCAN's_range": [0.5, 1.71], "r²SCAN's_standard_error": 0.2, "methods'_agreement_beyond_0.05_eV": {"on_each_member's_sign": {"agree": 6, "disagree": 0}, "on_each_pair's_order": {"agree": 14, "disagree": 1}}}, "top_over_the_element_eV": {"count": 6, "mean": {"r²SCAN": 1.77, "PBEsol": 1.78, "RPBE": 1.69}, "r²SCAN's_standard_error": 0.13, "methods'_agreement_beyond_0.05_eV": {"on_each_member's_sign": {"agree": 6, "disagree": 0}, "on_each_pair's_order": {"agree": 14, "disagree": 0, "too_close_to_tell": 1}}}}, "voids": [{"cell": 1, "solution_energy_eV": {"PBEsol": 1.58, "RPBE": 1.49}, "barrier_eV": {"PBEsol": 0.57, "RPBE": 0.56}, "top_over_the_element_eV": {"PBEsol": 2.15, "RPBE": 2.05}, "end_over_start_eV": {"PBEsol": -0.51, "RPBE": -0.43}, "log10_of_the_hop's_rate_per_s": {"100 °C": {"r²SCAN": 4.1, "PBEsol": 5.2, "RPBE": 5.3, "spread": 1.2}, "400 °C": {"r²SCAN": 8.3, "PBEsol": 8.9, "RPBE": 9.0, "spread": 0.7}}, "in_r²SCAN": {"start's_distance_from_the_void_Å": 0.6, "at_the_start": {"neighbours": {"Nb": {"count": 5, "shortest_Å": 2.4, "mean_Å": 2.58}, "Ni": {"count": 5, "shortest_Å": 2.19, "mean_Å": 2.49}}, "charge_e": -0.6, "volume_Å³": 12.4, "moment_μB": 0.0}, "host_atoms_displaced_over_1_Å_at_the_start": {}, "rise_in_the_cell's_pressure_on_insertion_GPa": 2.2, "estimated_change_at_a_relaxed_volume_eV": {"solution_energy": -0.09, "barrier": -0.01}, "at_the_top": {"neighbours": {"Nb": {"count": 5, "shortest_Å": 2.44, "mean_Å": 2.7}, "Ni": {"count": 5, "shortest_Å": 2.25, "mean_Å": 2.5}}, "charge_e": -0.46, "volume_Å³": 13.1, "moment_μB": 0.0}, "moving_most_across_the_top": "the guest", "at_the_end": {"neighbours": {"Nb": {"count": 7, "shortest_Å": 2.44, "mean_Å": 2.66}, "Ni": {"count": 3, "shortest_Å": 2.32, "mean_Å": 2.45}}, "charge_e": -0.83, "volume_Å³": 13.2, "moment_μB": 0.0}, "jump_Å": 2.86, "neighbours_left_behind": 6, "other_atoms_that_moved_over_1_Å": ["Ni 1.5", "Nb 1.2"], "band": [[0.0, 0.0], [0.1, 0.2], [0.3, 0.53], [0.6, 0.55], [1.0, 0.58], [1.6, 0.4], [2.1, 0.03], [2.5, -0.4], [2.7, -0.45], [2.8, -0.51], [2.9, -0.58]], "other_bands'_tops_eV": ["0.58", "0.63", "1.13", "0.95 (unfinished)", "1.08 (unfinished)"], "moved_with_spin": false, "rise_in_the_cell's_pressure_from_start_to_top_GPa": 0.07}}, {"cell": 1, "solution_energy_eV": {"r²SCAN": -0.12, "PBEsol": -0.08, "RPBE": 0.06}, "barrier_eV": {"r²SCAN": 1.61, "PBEsol": 1.67, "RPBE": 1.49}, "top_over_the_element_eV": {"r²SCAN": 1.49, "PBEsol": 1.59, "RPBE": 1.55}, "end_over_start_eV": {"r²SCAN": 1.03, "PBEsol": 0.95, "RPBE": 0.77}, "log10_of_the_hop's_rate_per_s": {"100 °C": {"r²SCAN": -8.9, "PBEsol": -9.7, "RPBE": -7.2, "spread": 2.5}, "400 °C": {"r²SCAN": 1.1, "PBEsol": 0.6, "RPBE": 2.0, "spread": 1.4}}, "in_r²SCAN": {"start's_distance_from_the_void_Å": 0.4, "at_the_start": {"neighbours": {"Nb": {"count": 5, "shortest_Å": 2.66, "mean_Å": 2.86}, "Ni": {"count": 6, "shortest_Å": 2.26, "mean_Å": 2.35}}, "charge_e": -0.36, "volume_Å³": 11.7, "moment_μB": 0.0, "atoms_near": "Ni 0.06 -2.18 0.59; Ni -1.39 1.02 1.50; Ni 1.55 0.77 -1.49; Ni -0.95 0.48 -2.11; Ni 1.21 1.67 1.20; Ni 0.36 -1.67 -1.87; Nb -2.33 -1.15 -0.58; Nb -0.17 2.61 -0.70; Nb 2.45 -1.26 -0.15; Nb 1.17 -0.67 2.49; Nb -1.91 -1.40 2.38; Nb -2.78 1.90 -0.60"}, "host_atoms_displaced_over_1_Å_at_the_start": {}, "rise_in_the_cell's_pressure_on_insertion_GPa": 1.68, "estimated_change_at_a_relaxed_volume_eV": {"solution_energy": -0.06, "barrier": -0.06}, "at_the_top": {"neighbours": {"Nb": {"count": 4, "shortest_Å": 2.63, "mean_Å": 2.89}, "Ni": {"count": 7, "shortest_Å": 2.25, "mean_Å": 2.44}}, "charge_e": -0.2, "volume_Å³": 12.2, "moment_μB": 0.0, "atoms_near": "Ni 1.22 0.53 -1.81; Ni -0.36 -0.03 2.25; Ni -0.34 -2.23 0.38; Ni -2.09 0.77 0.90; Ni -1.25 0.28 -2.12; Ni 2.41 0.62 0.80; Nb -0.52 2.40 -0.95; Nb 2.16 -1.63 -0.58; Ni 0.05 -1.84 -2.10; Nb 1.52 -1.28 2.30; Nb -2.73 -1.24 -0.84; Nb -2.34 -1.62 2.08"}, "moving_most_across_the_top": "Ni, 2.3 Å from the guest", "at_the_end": {"neighbours": {"Nb": {"count": 6, "shortest_Å": 2.6, "mean_Å": 2.92}, "Ni": {"count": 7, "shortest_Å": 2.36, "mean_Å": 2.61}}, "charge_e": -0.27, "volume_Å³": 12.8, "moment_μB": 0.0}, "jump_Å": 2.03, "neighbours_left_behind": 4, "other_atoms_that_moved_over_1_Å": ["Ni 2.5"], "band": [[0.0, 0.0], [0.2, 0.16], [0.2, 0.59], [0.2, 1.08], [0.3, 1.46], [0.5, 1.58], [0.8, 1.54], [1.3, 1.29], [1.7, 1.06], [2.0, 0.95]], "other_bands'_tops_eV": ["1.82", "1.82", "1.98", "1.82 (unfinished)", "2.00 (unfinished)"], "moved_with_spin": false, "rise_in_the_cell's_pressure_from_start_to_top_GPa": 0.72}}, {"cell": 2, "took_the_site_of_a_host_atom": "Nb", "solution_energy_eV": {"r²SCAN": 0.79, "RPBE": 0.69}, "barrier_eV": {"r²SCAN": 1.22, "RPBE": 1.25}, "top_over_the_element_eV": {"r²SCAN": 2.02, "PBEsol": 2.05, "RPBE": 1.94}, "end_over_start_eV": {"r²SCAN": 0.55, "PBEsol": 0.55, "RPBE": 0.54}, "log10_of_the_hop's_rate_per_s": {"100 °C": {"r²SCAN": -3.6, "PBEsol": -4.5, "RPBE": -4.0, "spread": 0.9}, "400 °C": {"r²SCAN": 4.0, "PBEsol": 3.5, "RPBE": 3.8, "spread": 0.5}}, "in_r²SCAN": {"start's_distance_from_the_void_Å": 1.5, "at_the_start": {"neighbours": {"Nb": {"count": 6, "shortest_Å": 2.55, "mean_Å": 2.68}, "Ni": {"count": 6, "shortest_Å": 2.48, "mean_Å": 2.66}}, "charge_e": -0.53, "volume_Å³": 13.1, "moment_μB": 0.0}, "host_atoms_displaced_over_1_Å_at_the_start": {"Nb": 1, "Ni": 1}, "rise_in_the_cell's_pressure_on_insertion_GPa": 1.82, "estimated_change_at_a_relaxed_volume_eV": {"solution_energy": -0.07, "barrier": -0.05}, "at_the_top": {"neighbours": {"Nb": {"count": 5, "shortest_Å": 2.42, "mean_Å": 2.71}, "Ni": {"count": 4, "shortest_Å": 2.29, "mean_Å": 2.44}}, "charge_e": -0.44, "volume_Å³": 13.2, "moment_μB": 0.0, "atoms_near": "Ni -1.94 -0.23 1.18; Ni -1.77 0.39 -1.40; Nb 1.33 1.63 1.19; Nb 0.98 -1.86 -1.27; Ni 2.17 -0.86 0.83; Ni 2.44 0.64 -0.99; Nb 0.46 1.01 -2.58; Nb 0.41 -0.49 2.79; Nb -1.90 2.34 0.24; Ni -2.37 -1.85 -0.62; Ni -1.03 -1.42 -2.68; Ni -1.16 1.53 2.73; Nb -1.39 -2.74 1.65; Ni 1.09 -2.76 1.97; Nb 1.17 3.28 -0.84"}, "moving_most_across_the_top": "the guest", "at_the_end": {"neighbours": {"Nb": {"count": 4, "shortest_Å": 2.39, "mean_Å": 2.64}, "Ni": {"count": 6, "shortest_Å": 2.34, "mean_Å": 2.51}}, "charge_e": -0.34, "volume_Å³": 12.3, "moment_μB": 0.0}, "jump_Å": 2.55, "neighbours_left_behind": 6, "other_atoms_that_moved_over_1_Å": ["Nb 1.9", "Nb 1.7", "Ni 1.6", "Ni 1.4"], "band": [[0.0, 0.0], [0.1, 0.3], [0.5, 0.86], [1.1, 1.15], [1.6, 1.05], [2.2, 0.64], [2.5, 0.46]], "other_bands'_tops_eV": ["1.15", "2.00 (unfinished)", "2.01 (unfinished)", "2.17 (unfinished)"], "moved_with_spin": false, "rise_in_the_cell's_pressure_from_start_to_top_GPa": 0.58}}, {"cell": 2, "solution_energy_eV": {"r²SCAN": 1.31, "RPBE": 1.19}, "barrier_eV": {"r²SCAN": 0.5, "PBEsol": 0.5, "RPBE": 0.51}, "top_over_the_element_eV": {"r²SCAN": 1.81, "PBEsol": 1.79, "RPBE": 1.69}, "end_over_start_eV": {"r²SCAN": -0.22, "PBEsol": -0.19, "RPBE": -0.2}, "log10_of_the_hop's_rate_per_s": {"100 °C": {"r²SCAN": 6.1, "PBEsol": 6.1, "RPBE": 6.0, "spread": 0.1}, "400 °C": {"r²SCAN": 9.4, "PBEsol": 9.4, "RPBE": 9.4, "spread": 0.0}}, "in_r²SCAN": {"start's_distance_from_the_void_Å": 0.8, "at_the_start": {"neighbours": {"Nb": {"count": 5, "shortest_Å": 2.38, "mean_Å": 2.51}, "Ni": {"count": 4, "shortest_Å": 2.36, "mean_Å": 2.4}}, "charge_e": -0.69, "volume_Å³": 12.4, "moment_μB": 0.0, "atoms_near": "Ni 1.87 -1.42 -0.21; Ni -0.17 -2.13 1.03; Nb 2.11 1.11 -0.06; Nb -2.15 -0.06 1.02; Ni -0.44 1.75 1.64; Ni 0.67 0.44 -2.32; Nb -0.69 -1.74 -1.59; Nb -0.77 2.29 -0.87; Nb 1.37 -0.36 2.34; Ni -1.82 0.71 -2.69; Ni -1.04 -0.72 3.17; Ni -3.20 1.28 -0.73; Ni -2.64 -2.38 0.24"}, "host_atoms_displaced_over_1_Å_at_the_start": {}, "rise_in_the_cell's_pressure_on_insertion_GPa": 2.07, "estimated_change_at_a_relaxed_volume_eV": {"solution_energy": -0.09, "barrier": -0.01}, "at_the_top": {"neighbours": {"Nb": {"count": 5, "shortest_Å": 2.36, "mean_Å": 2.58}, "Ni": {"count": 5, "shortest_Å": 2.34, "mean_Å": 2.49}}, "charge_e": -0.6, "volume_Å³": 12.6, "moment_μB": 0.0, "atoms_near": "Ni -0.37 -2.30 0.24; Ni -0.89 2.02 0.81; Nb -2.35 -0.20 0.03; Nb 1.94 0.67 -1.20; Nb 1.79 -0.67 1.58; Ni 1.67 -1.78 -0.83; Ni -1.02 -0.84 2.22; Ni 1.30 1.65 1.53; Nb -0.83 2.02 -1.71; Nb -0.73 -1.71 -2.26; Ni 0.54 0.33 -3.31"}, "moving_most_across_the_top": "the guest", "at_the_end": {"neighbours": {"Nb": {"count": 7, "shortest_Å": 2.52, "mean_Å": 2.77}, "Ni": {"count": 4, "shortest_Å": 2.35, "mean_Å": 2.5}}, "charge_e": -0.58, "volume_Å³": 13.5, "moment_μB": 0.0}, "jump_Å": 2.42, "neighbours_left_behind": 4, "other_atoms_that_moved_over_1_Å": ["Ni 2.3", "Ni 1.7", "Nb 1.0"], "band": [[0.0, 0.0], [0.2, 0.13], [0.7, 0.44], [0.9, 0.47], [1.2, 0.42], [1.6, 0.27], [1.8, 0.3], [1.9, 0.36], [2.2, 0.06], [2.3, -0.15], [2.4, -0.28]], "other_bands'_tops_eV": ["0.47", "0.47", "0.47", "0.70 (to no well)", "0.72 (unfinished)"], "moved_with_spin": false, "rise_in_the_cell's_pressure_from_start_to_top_GPa": 0.08}}, {"cell": 3, "took_the_site_of_a_host_atom": "Ni", "solution_energy_eV": {"PBEsol": 0.04, "RPBE": 0.11}, "barrier_eV": {"PBEsol": 1.27, "RPBE": 1.06}, "top_over_the_element_eV": {"PBEsol": 1.3, "RPBE": 1.17}, "end_over_start_eV": {"PBEsol": 0.74, "RPBE": 0.59}, "log10_of_the_hop's_rate_per_s": {"100 °C": {"r²SCAN": -4.6, "PBEsol": -4.2, "RPBE": -1.4, "spread": 3.2}, "400 °C": {"r²SCAN": 3.5, "PBEsol": 3.7, "RPBE": 5.2, "spread": 1.7}}, "in_r²SCAN": {"start's_distance_from_the_void_Å": 2.4, "at_the_start": {"neighbours": {"Nb": {"count": 4, "shortest_Å": 2.53, "mean_Å": 2.75}, "Ni": {"count": 7, "shortest_Å": 2.29, "mean_Å": 2.48}}, "charge_e": -0.38, "volume_Å³": 12.3, "moment_μB": 0.0}, "host_atoms_displaced_over_1_Å_at_the_start": {"Ni": 1}, "rise_in_the_cell's_pressure_on_insertion_GPa": 1.64, "estimated_change_at_a_relaxed_volume_eV": {"solution_energy": -0.06, "barrier": -0.05}, "at_the_top": {"neighbours": {"Nb": {"count": 4, "shortest_Å": 2.65, "mean_Å": 2.79}, "Ni": {"count": 7, "shortest_Å": 2.37, "mean_Å": 2.63}}, "charge_e": -0.21, "volume_Å³": 13.2, "moment_μB": 0.0, "atoms_near": "Ni 0.02 1.64 1.71; Ni 0.25 2.48 -0.50; Ni -0.20 -2.13 -1.38; Ni -0.36 -2.31 1.07; Ni -1.74 1.31 -1.38; Nb 2.12 -1.11 -1.12; Nb -2.44 -1.03 -0.48; Ni 2.65 0.15 1.03; Nb 0.37 -0.64 2.79; Nb 0.41 1.31 -2.60; Ni -2.07 -0.59 2.02; Ni 2.55 1.47 -0.91; Ni -3.03 1.14 0.74; Ni 2.28 -2.06 1.71"}, "moving_most_across_the_top": "Ni, 4.1 Å from the guest", "at_the_end": {"neighbours": {"Nb": {"count": 4, "shortest_Å": 2.65, "mean_Å": 2.8}, "Ni": {"count": 6, "shortest_Å": 2.33, "mean_Å": 2.43}}, "charge_e": -0.27, "volume_Å³": 12.7, "moment_μB": 0.0}, "jump_Å": 2.82, "neighbours_left_behind": 7, "other_atoms_that_moved_over_1_Å": ["Ni 2.8", "Ni 2.6", "Nb 2.5", "Ni 1.8", "Ni 1.2"], "band": [[0.0, 0.0], [0.4, 0.44], [0.8, 1.18], [1.2, 1.39], [1.5, 1.15], [1.7, 1.26], [1.8, 1.17], [2.1, 1.11], [2.7, 0.93], [2.8, 0.8], [2.8, 0.7]], "other_bands'_tops_eV": ["1.70", "1.81 (unfinished)", "1.98 (unfinished)", "2.13 (unfinished)", "2.16 (unfinished)", "2.25 (unfinished)"], "moved_with_spin": false, "rise_in_the_cell's_pressure_from_start_to_top_GPa": 0.6}}, {"cell": 3, "took_the_site_of_a_host_atom": "Ni", "doubts": ["Some of these results are doubtful; see the notes after them."], "solution_energy_eV": {"r²SCAN": 0.08, "PBEsol": 0.09, "RPBE": 0.15}, "barrier_eV": {"r²SCAN": 1.71, "PBEsol": 1.74, "RPBE": 1.57}, "top_over_the_element_eV": {"r²SCAN": 1.79, "PBEsol": 1.82, "RPBE": 1.72}, "end_over_start_eV": {"r²SCAN": 0.13, "PBEsol": 0.13, "RPBE": 0.11}, "log10_of_the_hop's_rate_per_s": {"100 °C": {"r²SCAN": -10.2, "PBEsol": -10.6, "RPBE": -8.3, "spread": 2.3}, "400 °C": {"r²SCAN": 0.4, "PBEsol": 0.1, "RPBE": 1.4, "spread": 1.3}}, "in_r²SCAN": {"start's_distance_from_the_void_Å": 2.1, "at_the_start": {"neighbours": {"Nb": {"count": 5, "shortest_Å": 2.55, "mean_Å": 2.76}, "Ni": {"count": 6, "shortest_Å": 2.43, "mean_Å": 2.58}}, "charge_e": -0.4, "volume_Å³": 13.3, "moment_μB": 0.0, "atoms_near": "Ni 0.89 -1.60 1.60; Ni -1.27 0.05 2.12; Ni -0.33 2.46 0.14; Ni -0.57 1.37 -2.04; Nb 2.49 -0.56 -0.19; Nb -1.84 -1.36 -1.33; Ni 0.53 -2.52 -0.65; Nb -2.45 1.20 0.08; Ni -1.38 -2.24 1.24; Nb 0.75 -0.82 -2.69; Nb 1.79 2.05 -1.16; Ni 0.75 0.35 3.21; Nb 1.48 2.40 1.93"}, "host_atoms_displaced_over_1_Å_at_the_start": {"Ni": 2}, "rise_in_the_cell's_pressure_on_insertion_GPa": 1.65, "estimated_change_at_a_relaxed_volume_eV": {"solution_energy": -0.06, "barrier": -0.04}, "at_the_top": {"neighbours": {"Nb": {"count": 5, "shortest_Å": 2.61, "mean_Å": 2.74}, "Ni": {"count": 6, "shortest_Å": 2.41, "mean_Å": 2.64}}, "charge_e": -0.41, "volume_Å³": 13.7, "moment_μB": 0.0, "atoms_near": "Ni -1.55 -0.94 1.59; Ni -0.38 -0.22 -2.46; Ni 0.51 -0.46 2.43; Nb -2.53 0.44 -0.45; Nb 1.35 1.72 1.44; Nb 2.02 -1.40 -0.97; Ni 0.57 -2.47 0.84; Nb 1.69 1.26 -1.73; Ni -0.72 1.97 -1.86; Ni -1.63 1.79 1.66; Nb -1.71 -2.15 -1.37; Ni 3.28 0.08 0.74"}, "moving_most_across_the_top": "Ni, 2.8 Å from the guest", "at_the_end": {"neighbours": {"Nb": {"count": 4, "shortest_Å": 2.5, "mean_Å": 2.55}, "Ni": {"count": 6, "shortest_Å": 2.45, "mean_Å": 2.55}}, "charge_e": -0.45, "volume_Å³": 12.8, "moment_μB": 0.0}, "jump_Å": 2.41, "neighbours_left_behind": 7, "other_atoms_that_moved_over_1_Å": ["Ni 2.5", "Ni 2.5"], "band": [[0.0, 0.0], [0.3, 0.23], [0.8, 0.55], [0.9, 1.32], [1.1, 1.62], [1.1, 1.31], [1.4, 1.22], [1.6, 1.03], [1.8, 0.44], [2.0, 0.22], [2.4, 0.09]], "other_bands'_tops_eV": ["1.79", "1.79 (unfinished)", "2.27 (unfinished)", "2.28 (unfinished)", "2.33 (unfinished)"], "moved_with_spin": false, "rise_in_the_cell's_pressure_from_start_to_top_GPa": 0.53}, "notes_on_the_results": {"doubts": ["The motion across the top is chiefly that of other atoms, so the barrier of the hopping atom's own step may differ."]}}], "run_times": ["a search for paths on the learned potential PET-MAD-S 1.6 (101 atoms): 2,388 s on 16 vCPUs (AMD EPYC).", "r²SCAN relaxations and elastic bands in our DFT code, for a guest in a void, 12 runs (101 atoms): 48 to 92 s each on one H200.", "searches for saddles and their ends with the learned potential PET-MAD, and not DFT, 6 runs (101 atoms): 1,649 to 3,635 s each on 16 vCPUs (AMD EPYC, Intel Xeon).", "searches for lower electronic states, and single points in r²SCAN, PBEsol and RPBE, in our DFT code, 8 runs (100 to 101 atoms): 40 to 140 s each on one H200.", "r²SCAN relaxations and elastic bands in our DFT code, for a guest in a void (101 atoms): 39 s on one H100.", "searches for lower electronic states, and single points in r²SCAN, PBEsol and RPBE, in our DFT code (101 atoms): 127 s on one H100.", "r²SCAN relaxation of an element's crystal in our DFT code (1 atoms): 9 s on 8 vCPUs (AMD EPYC).", "PBEsol relaxation of an element's crystal in our DFT code (1 atoms): 7 s on 8 vCPUs (AMD EPYC).", "RPBE relaxation of an element's crystal in our DFT code (1 atoms): 8 s on 8 vCPUs (AMD EPYC)."]}